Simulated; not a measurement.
{"formula": "VCrMn", "space_group": "P4mm", "property": "orbital make-up of the electronic states", "method": {"name": "r²SCAN, with Löwdin's projections of the states", "program": "our DFT code", "known_error": "In our tests on 61 crystals, our DFT code and VASP agreed within 0.05 eV on a centre and 1 point on a share nine times in ten, but another choice of orbitals often changes a share by 10 to 60% of itself, and typically moves a centre by 0.1 eV, or by 0.3 for an early metal's d and 0.7 for a metal's p."}, "notes": ["Our DFT code projects the states on free atoms' orbitals, made orthogonal by Löwdin's method, and our own script averages over energy, so counts and shares are approximate.", "A shell's centre is the mean energy of the middle 80% of its filled states, over all its element's atoms, and its marks are the means around their 10% and 90% points. Its count includes its share of the bonds, so a formally empty shell has one too.", "Energies are from the Fermi level, and states are counted down to −12 eV, or −17 for V 3d and Cr 3d. A shell may have gaps between its marks, so its centre is a mean and needn't be a level. Weight in a distant band can pull a mark far out, and the centre too.", "Densities of states are of both spins, and are converged to about 5%, except beside narrow peaks and in dips. Those at the Fermi level are averaged over about 0.1 eV, so beside a steep edge they take in its tail.", "The rest of the states lies in shells that aren't named, such as most elements' outer s, or in no orbital, as between the atoms. Most metals' empty p shells aren't projected on, so their neighbours' counts and shares take in part of that weight.", "The remaining notes are on the crystal's structure and ground state.", "r²SCAN puts the magnetic metals Cr, Fe and Co too low in energy beside many of their compounds, so one that has been made can seem unstable, most of all where that element is among its competing phases.", "r²SCAN can give a metal moments that are too large, or that the real one lacks, and can choose the wrong order.", "r²SCAN's large moments on V or Cr made several metals' volumes over 5% too large in our tests."], "values": {"filled_shells": {"V 3d": {"electrons_per_atom": 3.9, "centre_eV": -1.81, "lower_mark_eV": -3.6, "upper_mark_eV": -0.5}, "Cr 3d": {"electrons_per_atom": 5.1, "centre_eV": -2.23, "lower_mark_eV": -3.7, "upper_mark_eV": -1.0}, "Mn 3d": {"electrons_per_atom": 5.8, "centre_eV": -2.6, "lower_mark_eV": -3.9, "upper_mark_eV": -1.1}}, "states_at_the_fermi_level_per_eV_per_atom": 0.46, "mean_states_per_eV_per_atom_in_ranges_from_the_fermi_level": {"−1.5 to 0 eV": 1.03, "−0.3 to 0 eV": 0.5, "0 to 0.3 eV": 0.31, "0 to 1.5 eV": 0.78}, "shares_at_the_fermi_level_percent": {"V 3d": 49, "Mn 3d": 18, "Cr 3d": 14, "the rest": 19}, "states_at_the_fermi_level_per_eV_per_atom_of_its_element": {"V 3d": 0.67, "Cr 3d": 0.2, "Mn 3d": 0.25}}, "structure": {"cell": {"a": 2.983, "c": 8.891}, "sites": [["V", "1a", 0, 0, 0], ["V", "1a", 0, 0, 0.3339], ["Cr", "1a", 0, 0, 0.6642], ["Cr", "1b", 0.5, 0.5, 0.4999], ["Mn", "1b", 0.5, 0.5, 0.1676], ["Mn", "1b", 0.5, 0.5, 0.8355]], "relaxed_in": "r²SCAN", "starting_structure": "a calculated one from the Alexandria database"}, "ground_state": {"method": "r²SCAN", "program": "our DFT code", "energy_above_hull_meV_per_atom": 27, "magnetic_order": "ferrimagnetic"}, "notes_on_the_results": {"notes": ["Within 1.5 eV of the Fermi level the density of states, per eV and atom and averaged over about 0.1 eV, is highest (1.65) at the upper end of that range. Within 1.5 eV of the Fermi level it is lowest (0.28) at +0.25 eV."]}, "run_times": {"this_property": ["Our DFT code, r²SCAN single point with density of states (6 atoms, 576 k-points, 3,872-point k-mesh for the density of states, spin-polarised): 44 s on 16 vCPUs (AMD EPYC)."]}}